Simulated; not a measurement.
{"formula": "RbSnICl2", "space_group": "P2_1/m", "property": "spin–orbit splittings at the band edges", "method": {"name": "r²SCAN with spin–orbit coupling", "program": "dft", "known_error": "In our tests on 11 semiconductors with no atom heavier than tellurium, r²SCAN's split-off energies were typically 5% under the measured ones (in Carrier and Wei, arXiv:cond-mat/0403409), while its gaps are usually too narrow, and its spin splittings have had only one test against measurement (Sakano et al., arXiv:1205.3005)."}, "notes": ["The bands, and so the gap, were made self-consistent with spin–orbit coupling, with no atom moved.", "The crystal has an inversion, which with time reversal keeps every level twofold, so no band's spins are split.", "Coordinates of k are in the reciprocal axes of the conventional cell.", "The remaining notes are on the crystal's structure and ground state.", "The gap of a halide in r²SCAN+rVV10 is typically 25 to 35% too narrow, by our tests.", "With spin–orbit coupling a gap in r²SCAN+rVV10 is usually too narrow, so it needn't be nearer the real one than the gap without."], "structure": {"cell": {"a": 6.266, "b": 7.057, "c": 8.088, "beta": 103.19}, "sites": [["Rb", "2e", 0.1852, 0.25, 0.3248], ["Sn", "2e", 0.3659, 0.25, 0.8881], ["I", "2e", 0.8394, 0.25, 0.8692], ["Cl", "4f", 0.2963, -0.007, 0.6717]], "relaxed_in": "r²SCAN+rVV10", "starting_structure": "a calculated one, made by putting other elements into a structure from the Materials Project or the Crystallography Open Database and relaxing it with the learned potential PET-OMat"}, "values": {"r²SCAN_gap_without_the_coupling_eV": 2.39, "r²SCAN_gap_with_the_coupling_eV": 2.27, "valence_top_at": "zone-boundary point k = (0.5, 0, −0.5)", "conduction_bottom_at": "zone-boundary point k = (0.5, 0, −0.5)", "valence_spin_splitting_meV": 0, "valence_spin_splitting_coefficient_α_eV_Å": 0, "conduction_spin_splitting_meV": 0, "conduction_spin_splitting_coefficient_α_eV_Å": 0}, "ground_state": {"method": "r²SCAN+rVV10", "program": "dft", "energy_above_hull_meV_per_atom": 15, "magnetic_order": "none"}, "notes_on_the_results": {"notes": ["Without the coupling, neither edge is a threefold level that lies clear of the other bands, so no split-off energy is given."]}, "run_times": {"this_property": ["r²SCAN single point, 2 runs (10 atoms): 14 s (30 k-points) and 16 s (120 k-points) on 4 vCPUs.", "r²SCAN single point with band energies (10 atoms, 30 k-points, bands at 85 k-points): 9 s on 16 vCPUs (Intel Xeon).", "r²SCAN single point with band energies (10 atoms, 30 k-points, bands at 16 k-points): 15 s on 4 vCPUs (Intel Xeon).", "r²SCAN+SOC single point with band energies (10 atoms, 30 k-points, with a search for the band edges over many further k-points): 24 s on 16 vCPUs (Intel Xeon).", "Together these used 12 vCPU-minutes."]}}